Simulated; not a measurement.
{"formula": "LiBiSn2Se4", "space_group": "P2/m", "property": "electric field gradients and quadrupole couplings", "method": {"name": "r²SCAN+rVV10", "program": "dft", "known_error": "These runs use's own PAW data, which differ from the ground state's."}, "notes": ["Spin–orbit coupling is left out, which can move the gradients at and beside Bi and Sn. In our tests it moved some heavy elements' by next to nothing, and Bi's in Bi₂Se₃ by over half."], "caution": "The crystal's structure or ground state is in some doubt; see the notes after the results.", "values": {"sites": {"Li": {"Vzz_1e21_V_per_m2": 0.0}, "Bi": {"Vzz_1e21_V_per_m2": -11.9, "asymmetry": 0.02, "Vzz_axis": "at 15° to its shortest bond (to Se)", "isotope": "209Bi", "quadrupole_coupling_size_MHz": 122, "highest_NQR_line_MHz": 20.3}, "Sn1": {"Vzz_1e21_V_per_m2": -4.12, "asymmetry": 0.01}, "Sn2": {"Vzz_1e21_V_per_m2": 3.56, "asymmetry": 0.16}, "Se1": {"Vzz_1e21_V_per_m2": -14.8, "asymmetry": 0.02}, "Se2": {"Vzz_1e21_V_per_m2": 14.9, "asymmetry": 0.19}}}, "structure": {"cell": {"a": 7.157, "b": 4.184, "c": 7.166, "beta": 108.84}, "sites": [["Li", "1a", 0, 0, 0], ["Bi", "1e", 0.5, 0.5, 0], ["Sn", "1f", 0, 0.5, 0.5], ["Sn", "1g", 0.5, 0, 0.5], ["Se", "2m", 0.2403, 0, 0.759], ["Se", "2n", 0.2398, 0.5, 0.241]], "relaxed_in": "r²SCAN+rVV10", "starting_structure": "a calculated one from the Alexandria database"}, "ground_state": {"method": "r²SCAN+rVV10", "program": "dft", "energy_above_hull_meV_per_atom": 45, "magnetic_order": "none"}, "notes_on_the_results": {"notes": ["The gradients are for atoms at rest. Vzz is the tensor's principal value of largest size. A coupling is the size of eQVzz/h, for the isotope's tabulated quadrupole moment Q (Stone, IAEA, INDC(NDS)-0833, 2021, and for Bi arXiv:2503.19488). A site's number counts its element's sites in the structure's order.", "By Löwdin's projections in the DFT code, Bi's p orbital along the axis of Vzz holds 0.81 electrons, and the two across it 0.78 each on average. These counts move charge from anions to cations, so they compare only between sites with like neighbours, and to about 0.03 electron. In our tests an imbalance of under 0.2 electron followed the gradient poorly.", "At Li, Vzz is under 0.005 in size, and is counted as zero.", "At Sn1, Sn2, Se1 and Se2, a coarser mesh of k-points may change the gradient by up to a quarter, or by 0.04 × 10²¹ V/m² where it is small.", "The remaining notes are on the crystal's structure and ground state.", "The ground state's bands, in r²SCAN+rVV10, touch or overlap only slightly, and that functional can close a real gap."]}, "run_times": {"this_property": ["r²SCAN+rVV10 single point with electric field gradients (8 atoms, 1,920 k-points): 63 s on 16 vCPUs (Intel Xeon).", "r²SCAN+rVV10 single point with electric field gradients on a coarser k-mesh as a check (8 atoms, 972 k-points): 57 s on 4 vCPUs (Intel Xeon).", "r²SCAN+rVV10 single point (8 atoms, 210 k-points): 38 s on 4 vCPUs (Intel Xeon).", "Together these used 23 vCPU-minutes."]}}